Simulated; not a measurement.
{"formula": "WO3", "space_group": "P2_1/c", "property": "a dopant's or impurity's charge states, levels and formation energy", "of": {"defect": "As on O's site", "site": ["O", "4e", 0.0393, 0.5369, 0.2825]}, "series": ["Guests on O's site in WO3 (P2_1/c)", "As on O's site in different crystals"], "results": {"r²SCAN": {"method": {"name": "r²SCAN supercell at one k-point, searched from several starting structures in PBEsol, corrected for its size, and set against HSE06's band edges, with the energies of the states that are stable or nearly so from a larger supercell of 160 atoms", "program": "VASP 6.6.1 for the supercells and the alignment of the band edges, and our DFT code for the host's permittivities, gap in HSE06 and competing phases, with our own scripts for the search, the relaxations and the size correction", "known_error": "As it's run here, 23 levels of single acceptors were 0.20 eV from measured ones on average, or 48% of their mean depth, and mostly too deep. It gave no value for 1 more, which may be the harder ones. The tests of the method as it's run here weren't blind: the calculation, and our rules for which values count, were refined after results on those cases had been seen, though nothing was fitted to them. With earlier builds and no larger supercell, a blind test missed our pass mark on 15 acceptors, whose depths were 0.20 eV from measured ones on average (75% of the mean depth), and mostly too large. Formation energies were checked only for 8 interstitial 3d metals in Si, and were 0.43 eV (16%) from measured ones on average, and mostly too low.", "formation_energies": "They are VASP's, all lowered by 0.18 eV, which is our DFT code's difference from it on single points at a charge of +7, each with its own elements. That is because VASP's PAW files here are lighter."}, "values": {"host_band_gap_in_HSE06_eV": 3.1, "stable_charges": [7, 5, 4], "further_charges_may_be_stable": true, "transition_levels": [{"charges": "+7/+5", "above_valence_band_eV": 1.74, "below_conduction_band_eV": 1.37}, {"charges": "+5/+4", "above_valence_band_eV": null, "below_conduction_band_eV": null}], "formation_energy_with_fermi_level_at_valence_band_top_eV": {"+7": -14.39, "+6": -12.27, "+5": -10.91, "+4": null}, "formation_energy_with_fermi_level_in_mid_gap_eV": -3.52, "growth_for_these_energies": {"favours_the_defect": "most", "chemical_potentials_from_elements_at_0_K_eV": {"As": 0.0, "O": -2.3}, "in_equilibrium_with": ["elemental As", "solid W₉O₂₆ (structure by analogy)"]}}, "bader_charges": {"method": "Bader's partition of r²SCAN's density in our DFT code, on VASP's structures and spins, in units of e. They are usually much smaller than formal charges.", "by_the_cell's_charge": {"+7": {"guest": 2.85, "atom_that_it_replaces": -1.09, "nearest_neighbours": [{"element": "O", "count": 6, "mean_charge": -1.14, "in_the_perfect_crystal": -1.05}]}, "+5": {"guest": 1.92, "atom_that_it_replaces": -1.09, "nearest_neighbours": [{"element": "O", "count": 3, "mean_charge": -1.16, "in_the_perfect_crystal": -1.04}]}}}, "second_code": {"method": "Our DFT code repeated the stable states in r²SCAN as single points on VASP's structures and spins, with its own PAW files and its own energies of the elements. It then searched each for a lower electronic state, with the spin free and the atoms held. The structures, the band edges, any change in a larger supercell and any hydrogen-like estimate are taken from the first calculation, so those aren't checked.", "levels_above_valence_band": {"(+7/+5)": {"VASP_eV": 1.74, "dft_eV": 1.72, "difference_as_percent_of_the_gap": -0.7}}, "formation_energy_from_the_elements_in_mid_gap": {"dft_eV": -1.22, "difference_as_percent": -16.9}, "search_by_charge": {"+7": "It found no state more than 0.05 eV lower.", "+5": "It found no state more than 0.05 eV lower."}}}, "HSE06": {"method": {"name": "HSE06 supercell at one k-point, with the atoms relaxed from where r²SCAN left them after a search in PBEsol, and corrected for its size, with r²SCAN's changes of energy in a larger supercell of 160 atoms", "program": "Our DFT code, after the semilocal runs in VASP 6.6.1, with our own scripts for the search, the relaxations and the size correction", "known_error": "As it's run here, 22 levels of single acceptors were 0.12 eV from measured ones on average, or 29% of their mean depth. It gave no value for 2 more, which may be the harder ones. The tests of the method as it's run here weren't blind: the calculation, and our rules for which values count, were refined after results on those cases had been seen, though nothing was fitted to them."}, "values": {"host_band_gap_eV": 3.17, "stable_charges": null, "transition_levels": [{"charges": "+7/+5", "above_valence_band_eV": 1.62, "below_conduction_band_eV": 1.54}, {"charges": "+5/+4", "above_valence_band_eV": null, "below_conduction_band_eV": null}, {"charges": "+4/+3", "above_valence_band_eV": null, "below_conduction_band_eV": null}, {"charges": "+3/+2", "above_valence_band_eV": null, "below_conduction_band_eV": null}, {"charges": "+2/+1", "above_valence_band_eV": null, "below_conduction_band_eV": null}, {"charges": "+1/0", "above_valence_band_eV": null, "below_conduction_band_eV": null}]}}, "DD-RSH-CAM": {"method": {"name": "DD-RSH-CAM supercell at one k-point, with the atoms relaxed from where r²SCAN left them after a search in PBEsol, and corrected for its size, with r²SCAN's changes of energy in a larger supercell of 160 atoms", "program": "Our DFT code, after the semilocal runs in VASP 6.6.1, with our own scripts for the search, the relaxations and the size correction", "known_error": "As it's run here, 20 levels of single acceptors were 0.53 eV from measured ones on average, or 122% of their mean depth, and mostly too deep. We count that as a miss. It gave no value for 4 more, which may be the harder ones. The tests of the method as it's run here weren't blind: the calculation, and our rules for which values count, were refined after results on those cases had been seen, though nothing was fitted to them."}, "values": {"host_band_gap_eV": 3.86, "stable_charges": null, "transition_levels": [{"charges": "+7/+5", "above_valence_band_eV": 2.1}, {"charges": "+5/+4", "above_valence_band_eV": null, "below_conduction_band_eV": null}, {"charges": "+4/+3", "above_valence_band_eV": null, "below_conduction_band_eV": null}, {"charges": "+3/+2", "above_valence_band_eV": null, "below_conduction_band_eV": null}, {"charges": "+2/+1", "above_valence_band_eV": null, "below_conduction_band_eV": null}, {"charges": "+1/0", "above_valence_band_eV": null, "below_conduction_band_eV": null}]}}}, "formation_energy_from_the_elements_in_mid_gap": {"about": "The guest comes from its element at 0 K, and any atom that it replaces returns to its own, so no compound limits their chemical potentials. The Fermi level is in the middle of HSE06's gap, and each method has its own lowest charge there. The elements have r²SCAN's structures and magnetic orders in each method, but for weak moments and moves worth under 0.05 eV, and any change that r²SCAN found in a larger supercell is added in each. Unless it's noted otherwise, the r²SCAN and rev-vdW-DF2 values are VASP's, shifted by our DFT code's difference from it on single points in r²SCAN. The HSE06 value comes from the same code and supercells as its levels, with no dispersion forces. The rev-vdW-DF2 value comes from single points in VASP on r²SCAN's structures and spins, at each charge within 0.5 eV of the lowest in r²SCAN. HSE06's and rev-vdW-DF2's formation energies haven't been checked against measurements.", "r²SCAN": {"program": "VASP, shifted towards our DFT code", "charge": 7, "energy_eV": -1.22}, "HSE06": {"no_value": "It isn't settled in this method."}, "rev-vdW-DF2": {"program": "VASP, shifted towards our DFT code", "charge": 7, "energy_eV": -1.31}, "agreement": {"on_the_sign": "they agree", "spread_eV": 0.09, "spread_as_percent_of_the_mean_size": 7}}, "explaining_quantities": {"about": "These are for the first supercell, and the charges that came out stable, except those whose energy is only an estimate. Each functional relaxes from the last one's structure, and stops once it's predicted to gain under 8 meV more (16 in r²SCAN, after its first step), so distances may be a few hundredths of an Å off its own minimum, or still the last one's. One k-point can split bonds that should be equal, by as much as 6% for a soft centre in a narrow gap, and so a splitting of that size doesn't show a real distortion. A guest's move off its site may be false too. Orbitals are Kohn–Sham ones at the supercell's one k-point, which misses the band edges, and count from that functional's own valence-band top with no correction for the cell's charge, so they aren't transition levels. The nearest atoms needn't all be bonded.", "host_band_edges_on_r²SCAN's_structure_with_the_mean_potentials_aligned": {"r²SCAN": {"valence_band_top_eV": 0.0, "conduction_band_bottom_eV": 2.1}, "HSE06": {"valence_band_top_eV": -0.67, "conduction_band_bottom_eV": 2.43}}, "host_static_permittivity_in_r²SCAN_principal_values": [10.3, 37.6, 60.6], "r²SCAN": {"moments_and_shares": "within VASP's atomic spheres", "nearest_atoms_of_the_replaced_atom_Å": {"W": [1.99]}, "by_charge": {"+7": {"nearest_atoms_Å": {"O": [1.88, 1.88, 1.89, 1.89, 1.89]}, "guest_off_its_site_Å": 2.11, "largest_move_of_a_host_atom_Å": 2.54, "the_cell's_moment_μB": 0, "highest_filled_orbital": {"eV": 0.14, "percent_on_the_guest": 0}, "lowest_empty_orbital": {"eV": 2.43, "percent_on_the_guest": 0}}, "+5": {"nearest_atoms_Å": {"O": [1.88]}, "guest_off_its_site_Å": 2.56, "largest_move_of_a_host_atom_Å": 2.63, "the_cell's_moment_μB": 0, "highest_filled_orbital": {"eV": 0.24, "percent_on_the_guest": 14}, "lowest_empty_orbital": {"eV": 2.56, "percent_on_the_guest": 0}}}}, "HSE06": {"moments_and_shares": "Hirshfeld's and Voronoi's, in our DFT code", "nearest_atoms_of_the_replaced_atom_Å": {"W": [1.82, 1.98]}, "by_charge": {"+7": {"is_settled": false, "nearest_atoms_Å": {"O": [1.86, 1.87, 1.88, 1.89, 1.89]}, "guest_off_its_site_Å": 2.08, "largest_move_of_a_host_atom_Å": 2.5, "the_cell's_moment_μB": 0, "highest_filled_orbital": {"eV": 0.12, "percent_on_the_guest": 0}, "lowest_empty_orbital": {"eV": 3.49, "percent_on_the_guest": 0}}, "+5": {"is_settled": false, "nearest_atoms_Å": {"O": [1.85, 1.86]}, "guest_off_its_site_Å": 2.55, "largest_move_of_a_host_atom_Å": 2.62, "the_cell's_moment_μB": 0, "highest_filled_orbital": {"eV": 0.27, "percent_on_the_guest": 20}, "lowest_empty_orbital": {"eV": 3.62, "percent_on_the_guest": 0}}}}, "DD-RSH-CAM": {"moments_and_shares": "Hirshfeld's and Voronoi's, in our DFT code", "nearest_atoms_of_the_replaced_atom_Å": {"W": [1.81, 1.97]}, "by_charge": {"+7": {"is_settled": false, "nearest_atoms_Å": {"O": [1.85, 1.86, 1.86, 1.86, 1.87]}, "guest_off_its_site_Å": 2.03, "largest_move_of_a_host_atom_Å": 2.46, "the_cell's_moment_μB": 0, "highest_filled_orbital": {"eV": 0.01, "percent_on_the_guest": 0}, "lowest_empty_orbital": {"eV": 4.28, "percent_on_the_guest": 0}}, "+5": {"is_settled": false, "nearest_atoms_Å": {"O": [1.81]}, "guest_off_its_site_Å": 2.56, "largest_move_of_a_host_atom_Å": 2.6, "the_cell's_moment_μB": 0, "highest_filled_orbital": {"eV": 0.36, "percent_on_the_guest": 32}, "lowest_empty_orbital": {"eV": 4.38, "percent_on_the_guest": 0}}}}}, "structure": {"host": {"relaxed_in": "r²SCAN", "relaxed_by": "our DFT code", "cell": {"a": 5.285, "b": 5.195, "c": 7.74, "beta": 91.36}, "sites": [["W", "4e", 0.2458, 0.2352, 0.2141], ["O", "4e", 0.0393, 0.5369, 0.2825], ["O", "4e", 0.2482, 0.1853, 0.494], ["O", "4e", 0.469, 0.5314, 0.7175]], "starting_structure": "a calculated one from the Materials Project"}, "defect_in_r²SCAN": {"supercell_vectors_Å": [[0.0, -10.39, 0.0], [10.571, 0.0, 0.012], [5.093, -5.195, 7.743]], "the_16_nearest_atoms_from_the_guest_by_charge_Å": {"+7": [["O", -0.6, -1.65, 0.43], ["O", 0.12, 0.93, 1.63], ["O", 0.85, 1.42, -0.89], ["O", 1.79, -0.43, 0.46], ["O", -1.47, 0.87, -0.82], ["O", 0.49, -0.88, -1.6], ["W", 2.29, -0.17, -1.79], ["W", -0.79, -2.66, -1.38], ["W", -0.47, 2.53, -1.75], ["O", -2.18, -1.57, -1.63], ["W", 2.15, -0.12, 2.31], ["O", 0.77, -1.43, 2.81], ["O", -3.42, -0.37, 0.52], ["O", -2.29, 1.46, 2.21], ["O", -1.97, -1.18, 2.78], ["W", -0.61, 2.42, 2.68]], "+5": [["O", -0.39, -1.78, 0.25], ["O", 1.81, -0.07, 0.38], ["O", 0.54, -0.55, -1.72], ["O", 0.49, 1.38, 2.03], ["O", 0.97, 1.91, -1.37], ["O", -1.67, 1.5, -1.51], ["O", -2.02, -1.12, -1.79], ["W", -0.69, -2.39, -1.6], ["O", 0.86, -1.15, 2.65], ["W", 2.25, 0.29, -1.99], ["O", -1.8, -0.78, 2.37], ["W", 2.23, 0.33, 2.22], ["O", -3.28, 0.11, 0.2], ["O", -2.04, 1.87, 1.85], ["W", -0.61, -2.17, 2.55], ["W", -0.49, 2.73, -2.07]]}}}, "notes": {"on all the methods": ["Charges from +7 to −1 were calculated, in a supercell of 64 atoms whose images lie 10.4 Å apart. There, at one mean-value k-point, away from Γ, VASP relaxed 229 defect structures with PBEsol, and then, with r²SCAN, the best at each charge that the defect held. A relaxation stops, often at its first step in the second functional, once it is predicted to gain under 4 meV more in the first or 8 meV in the second (16 after its first step), and that gain is counted. One that runs out of steps may have up to 50 meV left. The size correction (after Kumagai and Oba) uses a static permittivity of 10 to 61 by axis. Of the structures in PBEsol, 24 began from random distortions on the reported site, at charges of +7 and +5, and four of these came to no usable end. Where PBEsol left other forms near the best there, the lowest few were relaxed in r²SCAN too. Last, five in PBEsol began from the best structure of a nearby charge. That stage found no clearly lower state that is counted. Since the first supercell's size can decide between close structures, seven more of them, at charges of +7, +6 and +5, were relaxed in r²SCAN in a larger one too. No clearly lower state came of that. Each of three sites of O had its own search through the charges. The numbers here are for the site O1, on which the defect costs least in PBEsol at a charge of −1.", "The levels on the other sites are only for information, and are from r²SCAN's energies in the first supercell, counted from HSE06's valence-band top. On O3 it costs 0.60 eV more in mid-gap, and has (+5/+4) not settled; (+4/+3) not settled; (+3/+2) not settled; (+2/+1) not settled; (+1/0) not settled. So a lower state on another site may have been missed.", "At a charge of +5 and +7 it has moved so far that it is really an interstitial beside a vacancy.", "Only the nearest neighbours are listed, so longer bonds may be left out.", "An element's sites are numbered in the order in which the structure lists them.", "Every value leaves out spin–orbit coupling, which in r²SCAN narrows the host's gap by 0.05 eV (2%).", "The host was relaxed with its symmetry kept. On a coarser k-mesh that both codes took, VASP's gap with the supercell's PAW files differs from our DFT code's in HSE06 by −0.182 eV (−5.9%), and in DD-RSH-CAM by −0.275 eV (−7.0%). The conduction-band bottom is set by our DFT code's gap, so depths below it from VASP's cells would change by as much against VASP's own.", "DD-RSH-CAM's share of exact exchange comes from the electronic permittivity in r²SCAN, and wasn't made self-consistent. Fitted to the screening in the random-phase approximation on r²SCAN's bands, its inverse range is 1.33 Å⁻¹.", "The search can still miss a lower structure. In 91 settled defects of a random sample, twelve further random starting structures at each charge that they held lowered the least energy at some Fermi level by over 0.1 eV in 11, in r²SCAN's first supercell. The median of those falls was 0.4 eV (17% of the gap), and the largest 1.9 eV. Counting unstable charges too, 27 of 424 states fell by over 0.1 eV. This record's values include no such further random structures.", "To scale any error here, 0.1 eV is 3.2% of this crystal's gap in HSE06. The tests and other runs of ours that the methods' notes cite mostly used earlier builds of the programs."], "on r²SCAN": ["Aligned by the mean electrostatic potential, HSE06's valence-band top lies 0.67 eV below r²SCAN's, and its conduction-band bottom 0.33 eV above r²SCAN's, whose gap is 2.10 eV with the supercell's settings. Unless it is said below, a deep level stays put while those edges move, so its depth changes by that edge's shift.", "With r²SCAN, VASP also relaxed the states that are stable or nearly so in a larger supercell, of 160 atoms whose images lie 13.9 Å apart, and corrected them likewise. That changed their energies by +0.96 eV at +7, +0.72 eV at +6 and +1.05 eV at +5. The results include those changes, while the structures are the first cell's. Any other charge takes the change of the nearest one that was repeated. Counting from the valence-band top, the first cell alone gave (+7/+5) at 1.69 eV; (+5/+4) not settled; (+4/+3) not settled; (+3/+2) not settled; (+2/+1) not settled; (+1/0) not settled. A still larger cell might move the formation energy by up to as much again, either way.", "The level (+7/+5) takes more than one electron at once (negative U), and there the charge +6 lies 0.38 eV higher. The level (+5/+4) isn't settled: at a charge of +4, its electron might trap itself in so polar a crystal, and no distortion that would trap it was calculated. It isn't known whether the defect can turn negative.", "At a charge of +7 at least one starting structure didn't settle, or moved atoms too far out for this cell, and is left out. At a charge of +7 the correction for the cell's size is 1.2 eV. It takes the charge as a point, and hasn't been tested here at so high a charge, so what rests on that state is less sure than usual.", "These further numbers aren't settled. By r²SCAN's own states, at +7, +6, +5, +3 and +2, the metastable (+3/+2) lies 0.12 eV below the conduction-band bottom. A carrier in a wide orbital is counted from its band edge there, and moves with it from r²SCAN to HSE06. The energy of so spread an electron depends on the cell. At its one k-point, the perfect crystal's lowest empty level lies 0.38 eV above the conduction-band bottom. With a calculated band mass of 0.77 free-electron masses, a hydrogen-like model would bind the electron at a charge of +4 by roughly 0.32 eV, though it doesn't hold for so tight an orbit.", "Whether a charge more negative than +4 is stable isn't known, since that turns on an energy that this method can't give.", "These numbers aren't settled, and are only for information. With the Fermi level at the valence-band top, the formation energy came out at −8.05 eV or less at a charge of +4, −5.15 eV or less at +3, −2.15 eV or less at +2, 0.90 eV or less at +1 and 3.99 eV or less at 0. A bound isn't a run's energy, but that of the next charge with a weakly bound carrier added.", "O₂ is taken as no richer than at 1000 K and 1 bar, and all else is at 0 K. With the Fermi level less than 2.18 eV above the valence-band top its energy is below zero, so it would form until it had pushed the Fermi level back.", "In such a compound of W, HSE06's gap may be too wide as well as too narrow, and the levels' depths err with it. The edges' error also passes into the formation energies of charged states, and of those with a shallow or localised carrier.", "The chemical potentials rest on energies at 0 K in r²SCAN, by our DFT code, of the elements, the host and any competing phases, each relaxed within its symmetry and searched for lower magnetic states in small cells. Those phases were picked from lists of known and predicted crystals by earlier calculations and learned potentials' estimates, so one may have been missed. Unmeasured cells that seem to be only the host with a little of the guest weren't counted.", "The potentials depend on a compound of which our lists have no measured structure. If it isn't really so stable, the defect would usually cost less."], "on HSE06": ["Our DFT code then relaxed the perfect cell and five of the defect's structures in HSE06, on the same lattice. The perfect cell's atoms moved by up to 0.07 Å, which gained 0.30 eV, and the defect's structures were given the same moves beforehand. The valence-band top and the gap of 3.17 eV are HSE06's by our DFT code for the crystal's own cell, whose atoms were relaxed likewise, but on a k-mesh and with its symmetry kept. That widened the gap by 0.06 eV.", "At each structure's end our DFT code searched for a lower electronic state, with the net spin free. The atoms were held in that search, so it can miss a state that is lower only once they have moved. For the states that count it found none more than 0.03 eV lower.", "With r²SCAN, VASP also relaxed the states that are stable or nearly so in a larger supercell, of 160 atoms whose images lie 13.9 Å apart, and corrected them likewise. That changed their energies by +0.96 eV at +7, +0.72 eV at +6 and +1.05 eV at +5. HSE06 wasn't run in that cell, and its energies at those charges are given the same changes. Any other charge takes the change of the nearest one that was repeated.", "As the Fermi level rises through the gap, the defect's charge seems to go from +7 to +5, then +4, then +3, then +2, then +1, then 0. (+7/+5) lies 1.62 eV above the valence-band top and 1.54 eV below the conduction-band bottom. It takes more than one electron at once (negative U), and there the charge +6 lies 0.39 eV higher. (+5/+4) isn't settled: at a charge of +4, its electron might trap itself in so polar a crystal, and no distortion that would trap it was calculated. (+4/+3) isn't settled: at a charge of +4, its electron might trap itself in so polar a crystal, and no distortion that would trap it was calculated. (+3/+2) isn't settled: at a charge of +3, a further electron may well be held like the one before it, but this method can't show by how much. (+2/+1) isn't settled: at a charge of +2, a further electron may well be held like the one before it, but this method can't show by how much. (+1/0) isn't settled: at a charge of +1, a further electron may well be held like the one before it, but this method can't show by how much. It isn't known whether the defect can turn negative.", "Counting from the valence-band top, the study from r²SCAN's energies, in HSE06's gap of 3.10 eV on r²SCAN's structure, has (+7/+5) at 1.74 eV; (+5/+4) not settled; (+4/+3) not settled; (+3/+2) not settled; (+2/+1) not settled; (+1/0) not settled. Not all of that study's levels are settled.", "The defect's own relaxation in HSE06 gained 0.27 eV at +7, 0.18 eV at +6, 0.14 eV at +5, 0.08 eV at +3 and 0.08 eV at +2.", "At a charge of +7 at least one starting structure didn't settle, or moved atoms too far out for this cell, and is left out. At a charge of +7 the correction for the cell's size is −0.7 eV. It takes the charge as a point, and hasn't been tested here at so high a charge, so what rests on that state is less sure than usual.", "These further numbers aren't settled. By HSE06's own states, at +7, +6, +5, +3 and +2, the metastable (+3/+2) lies 0.38 eV below the conduction-band bottom, and (+5/+2) lies 0.01 eV below the conduction-band bottom.", "In such a compound of W, HSE06's gap may be too wide as well as too narrow, and the levels' depths err with it."], "on DD-RSH-CAM": ["Our DFT code then relaxed the perfect cell and five of the defect's structures in DD-RSH-CAM, on the same lattice. The perfect cell's atoms moved by up to 0.16 Å, which gained 1.24 eV, and the defect's structures were given the same moves beforehand. The valence-band top and the gap of 3.86 eV are DD-RSH-CAM's by our DFT code for the crystal's own cell, whose atoms were relaxed likewise, but on a k-mesh and with its symmetry kept. That narrowed the gap by 0.04 eV. DD-RSH-CAM's share of exact exchange falls from 100% at short range to 19% at long range, which is the inverse of the crystal's electronic permittivity, and is half way between at 0.4 Å. Where a band edge is made of d levels whose shell isn't full, DD-RSH-CAM's gap can be far too wide: by 1 to 3 eV in the monoxides from MnO to NiO (Liu et al., 2020, J. Phys.: Condens. Matter 32, 015502). In our tests it is 0.7 eV too wide in TiO₂, whose shell is empty, and in LiCoO₂, whose cobalt has no moment, it is 6.5 eV where HSE06 gives 4.2.", "At each structure's end our DFT code searched for a lower electronic state, with the net spin free. The atoms were held in that search, so it can miss a state that is lower only once they have moved. For the states that count it found none more than 0.03 eV lower.", "With r²SCAN, VASP also relaxed the states that are stable or nearly so in a larger supercell, of 160 atoms whose images lie 13.9 Å apart, and corrected them likewise. That changed their energies by +0.96 eV at +7, +0.72 eV at +6 and +1.05 eV at +5. DD-RSH-CAM wasn't run in that cell, and its energies at those charges are given the same changes. Any other charge takes the change of the nearest one that was repeated.", "It takes more than one electron at once (negative U), and there the charge +6 lies 0.44 eV higher. (+5/+4) isn't settled: at a charge of +4, its electron might trap itself in so polar a crystal, and no distortion that would trap it was calculated. (+4/+3) isn't settled: at a charge of +4, its electron might trap itself in so polar a crystal, and no distortion that would trap it was calculated. (+3/+2) isn't settled: at a charge of +3, a further electron may well be held like the one before it, but this method can't show by how much. (+2/+1) isn't settled: at a charge of +2, a further electron may well be held like the one before it, but this method can't show by how much. (+1/0) isn't settled: at a charge of +1, a further electron may well be held like the one before it, but this method can't show by how much. It isn't known whether the defect can turn negative.", "Counting from the valence-band top, the study from r²SCAN's energies, in HSE06's gap of 3.1 eV, has (+7/+5) at 1.74 eV; (+5/+4) not settled; (+4/+3) not settled; (+3/+2) not settled; (+2/+1) not settled; (+1/0) not settled. That puts (+7/+5) 1.37 eV below HSE06's conduction-band bottom. Not all of that study's levels are settled.", "The defect's own relaxation in DD-RSH-CAM gained 1.27 eV at +7, 0.84 eV at +6, 0.66 eV at +5, 0.34 eV at +3 and 0.34 eV at +2.", "At a charge of +7 at least one starting structure didn't settle, or moved atoms too far out for this cell, and is left out. At a charge of +7 the correction for the cell's size is −0.8 eV. It takes the charge as a point, and hasn't been tested here at so high a charge, so what rests on that state is less sure than usual.", "These further numbers aren't settled. By DD-RSH-CAM's own states, at +7, +6, +5, +3 and +2, the metastable (+3/+2) lies 0.60 eV below the conduction-band bottom, and (+5/+2) lies 0.11 eV below the conduction-band bottom."]}, "run_times": ["HSE06 single point, with a search for lower states, in our DFT code (64 atoms): 390 s on 8 vCPUs (AMD EPYC).", "HSE06 relaxation, with a search for lower states, in our DFT code, 6 runs (64 atoms): 168 to 1,657 s each on 8 vCPUs (AMD EPYC, Intel Xeon).", "HSE06 band edges of the host in our DFT code (16 atoms): 20 s on 16 vCPUs (AMD EPYC).", "HSE06 relaxation of the host's own cell in our DFT code (16 atoms): 77 s on 8 vCPUs (AMD EPYC).", "HSE06 band edges of the host in our DFT code (16 atoms): 58 s on 8 vCPUs (Intel Xeon).", "DD-RSH-CAM single point, with a search for lower states, in our DFT code (64 atoms): 540 s on 8 vCPUs (AMD EPYC).", "DD-RSH-CAM relaxation, with a search for lower states, in our DFT code, 6 runs (64 atoms): 377 to 2,797 s each on 8 vCPUs (AMD EPYC, Intel Xeon).", "DD-RSH-CAM band edges of the host in our DFT code (16 atoms): 30 s on 16 vCPUs (AMD EPYC).", "DD-RSH-CAM relaxation of the host's own cell in our DFT code (16 atoms): 395 s on 8 vCPUs (Intel Xeon).", "DD-RSH-CAM band edges of the host in our DFT code (16 atoms): 154 s on 8 vCPUs (Intel Xeon).", "HSE06 single point of a reference in our DFT code, 2 runs (2 atoms): 10 to 57 s each on 8 vCPUs (AMD EPYC).", "r²SCAN single point, with a search for lower states, in our DFT code, 3 runs (64 atoms): 34 to 66 s each on 8 vCPUs (AMD EPYC, Intel Xeon).", "r²SCAN single point of a reference in our DFT code, 2 runs (2 atoms): 6 to 9 s each on 8 vCPUs (AMD EPYC)."]}